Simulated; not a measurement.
{"formula": "BeCdSn2As4", "space_group": "I-4", "property": "phonon spectrum", "method": {"name": "harmonic phonons by finite displacements in r²SCAN+rVV10", "program": "The DFT code for the forces and phonopy 4.13 for the interpolation, with our own scripts for the force constants and sums", "known_error": "In our tests of r²SCAN on insulators without moments, the highest optical frequency at Γ, without any longitudinal shift, was typically 1.3% from the measured one (91 crystals) and the entropy at 298 K 1.2% (62), with nine in ten within about 6 and 4%, but one soft polar mode was 30% too low."}, "notes": ["The force constants are from frozen waves at 4 distinct wavevectors, on a superlattice that is at least 11 Å across.", "The LO–TO splitting is from Born charges and ε∞ found by perturbation theory with r²SCAN.", "The optical frequencies at Γ are without the shift of the longitudinal modes.", "The sums over the modes are given whether or not the crystal survives to each temperature, and leave out anharmonicity and thermal expansion.", "An instability between the calculated wavevectors could be missed, as could a weak one to a uniform strain.", "The Debye temperature is that of a Debye spectrum with the same mean frequency, and can lie far from the usual one, which rests on the sound waves.", "The dispersion's lines are in the reciprocal axes of the conventional cell, and run from Γ up to the wave that doubles the primitive cell. A point with * is interpolated, which is least sure for the lowest branches, and can make a real mode imaginary. At ζ = 0 the longitudinal modes have their shift for that direction.", "Wavevectors q are in the reciprocal axes of the conventional cell.", "The values leave out spin–orbit coupling.", "The remaining notes are on the crystal's structure and ground state.", "With spin–orbit coupling a gap in r²SCAN+rVV10 is usually too narrow, so it needn't be nearer the real one than the gap without."], "caution": "The crystal's structure or ground state is in some doubt; see the notes after the results.", "structure": {"cell": {"a": 5.817, "c": 11.733}, "sites": [["Be", "2a", 0, 0, 0], ["Cd", "2c", 0, 0.5, 0.25], ["Sn", "2b", 0, 0, 0.5], ["Sn", "2d", 0, 0.5, 0.75], ["As", "8g", 0.2238, 0.2248, 0.8854]], "relaxed_in": "r²SCAN+rVV10", "starting_structure": "a calculated one from the Open Quantum Materials Database"}, "values": {"has_imaginary_modes": false, "highest_frequency_cm-1": 488, "optical_frequencies_at_gamma_cm-1": [61, 61, 72, 94, 94, 103, 178, 185, 185, 188, 199, 204, 214, 215, 215, 227, 227, 241, 443, 443, 484], "highest_longitudinal_frequency_at_gamma_cm-1": 488, "frequencies_at_zone_boundary_cm-1": {"q = (1/2, 1/2, 0)": [44, 48, 51, 52, 55, 70, 87, 89, 132, 162, 176, 190, 192, 205, 214, 214, 215, 218, 228, 230, 239, 442, 455, 488], "q = (0, 0, 1)": [49, 49, 56, 56, 56, 77, 77, 79, 107, 140, 191, 191, 195, 207, 213, 218, 218, 218, 229, 229, 243, 449, 449, 487], "q = (1/2, 0, 1/2)": [53, 59, 61, 68, 72, 81, 95, 98, 112, 149, 168, 176, 195, 196, 207, 208, 222, 224, 232, 237, 237, 448, 449, 459]}, "dispersion_cm-1": {"(ζ, 0, 0)": {"ζ = 0": [0, 0, 0, 61, 61, 72, 94, 94, 103, 178, 185, 187, 188, 199, 204, 213, 215, 217, 227, 233, 241, 443, 450, 484], "ζ = 1/4*": [33, 38, 53, 63, 68, 77, 83, 94, 108, 166, 176, 190, 194, 196, 197, 209, 220, 221, 229, 235, 240, 445, 450, 471], "ζ = 1/2*": [52, 60, 62, 63, 76, 81, 93, 100, 110, 154, 162, 184, 185, 204, 205, 207, 222, 224, 232, 236, 237, 448, 450, 459], "ζ = 3/4*": [53, 56, 59, 63, 67, 79, 84, 85, 112, 146, 173, 188, 190, 207, 209, 213, 221, 223, 231, 233, 240, 449, 450, 474], "ζ = 1": [49, 49, 56, 56, 56, 77, 77, 79, 107, 140, 191, 191, 195, 207, 213, 218, 218, 218, 229, 229, 243, 449, 449, 487]}, "(ζ, ζ, 0)": {"ζ = 0": [0, 0, 0, 61, 61, 72, 94, 94, 103, 178, 185, 187, 188, 199, 204, 213, 215, 217, 227, 233, 241, 443, 450, 484], "ζ = 1/8*": [20, 27, 42, 62, 66, 74, 87, 91, 108, 169, 181, 191, 194, 195, 200, 210, 216, 221, 228, 235, 240, 444, 450, 478], "ζ = 1/4*": [36, 51, 57, 64, 72, 74, 80, 88, 114, 162, 180, 184, 194, 198, 201, 210, 217, 223, 228, 236, 239, 446, 449, 472], "ζ = 3/8*": [47, 51, 54, 56, 68, 71, 80, 90, 124, 163, 176, 185, 194, 203, 208, 212, 217, 220, 228, 234, 239, 444, 453, 481], "ζ = 1/2": [44, 48, 51, 52, 55, 70, 87, 89, 132, 162, 176, 190, 192, 205, 214, 214, 215, 218, 228, 230, 239, 442, 455, 488]}, "(0, 0, ζ)": {"ζ = 0": [0, 0, 0, 61, 61, 73, 94, 94, 104, 178, 185, 185, 188, 203, 204, 215, 215, 221, 227, 227, 242, 443, 443, 488], "ζ = 1/4*": [16, 16, 30, 62, 62, 70, 90, 90, 101, 179, 186, 186, 190, 190, 213, 216, 216, 221, 227, 227, 242, 444, 444, 488], "ζ = 1/2*": [32, 32, 57, 62, 62, 65, 84, 84, 96, 171, 186, 189, 189, 196, 216, 216, 216, 221, 228, 228, 242, 446, 446, 488], "ζ = 3/4*": [43, 43, 58, 59, 59, 77, 79, 79, 97, 152, 191, 191, 192, 203, 214, 217, 217, 220, 229, 229, 243, 448, 448, 487], "ζ = 1": [49, 49, 56, 56, 56, 77, 77, 79, 107, 140, 191, 191, 195, 207, 213, 218, 218, 218, 229, 229, 243, 449, 449, 487]}}, "density_of_states": {"bin_width_cm-1": 25, "percent_of_modes": [0, 5, 17, 11, 3, 1, 7, 11, 19, 12, 0, 0, 0, 0, 0, 0, 0, 6, 5, 2]}, "mean_frequency_cm-1": 187, "mean_frequency_by_element_cm-1": {"Be": 433, "Cd": 108, "Sn": 136, "As": 171}, "debye_temperature_of_the_mean_frequency_K": 359, "widest_gap_cm-1": 199, "branch_groups": [{"branches": 21, "range_cm-1": [0, 243], "kinetic_energy_percent": {"As": 56, "Sn": 29, "Cd": 14}}, {"branches": 3, "range_cm-1": [442, 488], "kinetic_energy_percent": {"Be": 93}}], "zero_point_energy_meV_per_atom": 34.8, "vibrational_free_energy_meV_per_atom": {"50 K": 34, "100 K": 29, "200 K": 9, "298 K": -21, "600 K": -157, "1000 K": -395}, "vibrational_entropy_J_per_K_mol_atoms": {"50 K": 4.9, "100 K": 12.7, "200 K": 25.3, "298 K": 34.1, "600 K": 50.7, "1000 K": 63.3}, "isochoric_heat_capacity_J_per_K_mol_atoms": {"50 K": 7.9, "100 K": 15.0, "200 K": 20.9, "298 K": 22.8, "600 K": 24.4, "1000 K": 24.7}, "isochoric_specific_heat_at_298_K_J_per_g_K": 0.278, "mean_on_site_force_constant_N_per_m": {"Be": 104, "Cd": 105, "Sn": 167, "As": 153}, "rms_displacement_along_one_axis_at_298_K_Å": {"Be": 0.11, "Cd": 0.117, "Sn": 0.098, "As": 0.097}, "rms_displacement_along_one_axis_at_0_K_Å": {"Be": 0.071, "Cd": 0.044, "Sn": 0.039, "As": 0.042}, "rms_displacement_by_axis_at_298_K_Å": {"Be": {"c": 0.108, "perpendicular to c": 0.11}, "Cd": {"c": 0.117, "perpendicular to c": 0.117}, "Sn": {"c": 0.095, "perpendicular to c": 0.099}, "As": {"c": 0.096, "perpendicular to c": 0.098}}}, "ground_state": {"method": "r²SCAN+rVV10", "program": "dft", "energy_above_hull_meV_per_atom": 22, "magnetic_order": "none"}, "notes_on_the_results": {"notes": ["The zone's boundary is listed only where a wave doubles the cell. The softest mode there has 41% of its kinetic energy on Cd, 34% on As and 25% on Sn, and moves the atoms mostly perpendicular to c. Cd moves furthest.", "The remaining notes are on the crystal's structure and ground state.", "In r²SCAN+rVV10, a gap as narrow as this crystal's is often half the real one, or less."]}, "run_times": {"this_property": ["r²SCAN+rVV10 single point (8 atoms, 256 k-points): 32 s on 4 vCPUs (AMD EPYC).", "r²SCAN+rVV10 single point, 58 runs: from 14 s (8 atoms, 256 k-points) to 79 s (16 atoms, 128 k-points) on 16 vCPUs, summing to 31 min.", "r²SCAN DFPT permittivity and Born charges with their ground state (8 atoms, 200 k-points, further k-points of its own for the field's response): 1.8 min on 16 vCPUs (AMD EPYC).", "phonopy, phonon spectrum and thermal properties from given force constants (8 atoms): 2 s on 4 vCPUs (Intel Xeon).", "phonopy, phonon density of states from given force constants (8 atoms): 2 s on 4 vCPUs (Intel Xeon).", "phonopy, phonon dispersion from given force constants (8 atoms): 1 s on 4 vCPUs (Intel Xeon).", "Together these used 8.7 vCPU-hours."]}}